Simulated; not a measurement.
{"formula": "Mg2Ga2SeS4", "space_group": "P-3m1", "property": "point defect", "of": {"defect": "F on Se's site"}, "method": {"name": "HSE06 supercell at one k-point, with the atoms held where r²SCAN+rVV10 left them after a search in PBEsol, and corrected for its size", "program": "VASP 6.6.1, with our DFT code for the band gap and the permittivities, and pydefect 0.10.1 for the correction", "known_error": "Twenty donors' levels were 0.13 eV from measured ones on average, but the eight deeper than 0.1 eV were 0.3 off and the worst 1.2."}, "notes": ["Charges from +1 to −1 were calculated, in a supercell of 63 atoms whose images lie 9.9 Å apart. There, at one mean-value k-point, away from Γ, VASP relaxed twelve defect structures with PBEsol, and then, with r²SCAN+rVV10, the best at each charge that the defect held. A relaxation stops, often at its first step in the second functional, once it is predicted to gain under 4 meV more in the first or 8 meV in the second, and that gain is counted. One that runs out of steps may have up to 50 meV left. The size correction (after Kumagai and Oba) uses a static permittivity of 7.3 to 10.8 by axis.", "Only the nearest neighbours are listed, so longer bonds may be left out.", "A shallow level's depth isn't the hybrid's own, since the model takes its mass and permittivity from the study in r²SCAN."], "caution": "Some of these results are doubtful; see the notes after them.", "structure": {"cell": {"a": 3.734, "c": 15.343}, "sites": [["Mg", "2d", "1/3", "2/3", 0.1056], ["Ga", "2d", "1/3", "2/3", 0.6661], ["Se", "1a", 0, 0, 0], ["S", "2d", "1/3", "2/3", 0.3971], ["S", "2d", "1/3", "2/3", 0.8084]], "relaxed_in": "r²SCAN+rVV10", "starting_structure": "a calculated one, made by putting other elements into a structure from the Materials Project or the Crystallography Open Database and relaxing it with the learned potential PET-OMat"}, "values": {"host_band_gap_eV": 1.34, "stable_charges": [1, 0], "transition_levels": [{"charges": "+1/0", "above_valence_band_eV": 1.31, "below_conduction_band_eV": 0.03, "kind": "shallow donor"}]}, "ground_state": {"method": "r²SCAN+rVV10", "program": "our DFT code", "energy_above_hull_meV_per_atom": 42, "magnetic_order": "none"}, "notes_on_the_results": {"notes": ["VASP then ran HSE06 on two of the defect's structures and on the perfect cell, with the atoms held. Those are the states that were stable in r²SCAN or might become so, and the hybrid hasn't tested any other charge. The valence-band top is the perfect cell's highest level, moved by r²SCAN's step from its k-point to the true top, and the gap of 1.3 eV is HSE06's by our DFT code.", "As the Fermi level rises through the gap, the defect's charge goes from +1 to 0. (+1/0) is shallow: no deeper state of its electron was found, and a hydrogen-like model with a calculated band mass of 0.23 free-electron masses binds it by roughly 0.034 eV. No negative state was found to be stable in the gap.", "Counting from the valence-band top, the study from r²SCAN+rVV10's energies, in the same gap, has (+1/0) shallow, about 0.034 eV from the conduction-band bottom by a hydrogen-like model.", "At a charge of +1, it has 3 Mg at 2.12 to 2.16 Å, where Se had 6 Mg at 2.70 Å (of which 3 Mg are now 3.51 Å away), and lies 0.8 Å off the site.", "In HSE06 some of the charge is in a band at a charge of 0, so that state is left out.", "These further numbers aren't settled. A state at a charge of 0 isn't counted, since some of the charge is in a band. If it is counted, then by HSE06's own states, at +1 and 0, (+1/0) lies 0.63 eV inside the conduction band. The energy of so spread an electron depends on the cell. At its one k-point, the perfect crystal's lowest empty level lies 0.89 eV above the conduction-band bottom, and the electron gains up to 0.10 eV by exchange with itself.", "The remaining notes are on the crystal's structure and ground state.", "At its size, the gap in r²SCAN+rVV10 is typically 20 to 40% too narrow, by our tests, and can be under half the real one."]}, "run_times": {"this_property": ["Our DFT code, r²SCAN single point (9 atoms, 72 k-points): 4 s on 4 vCPUs (Intel Xeon 6975P-C).", "Our DFT code, r²SCAN single point (9 atoms, 300 k-points): 3 s on 16 vCPUs (AMD EPYC).", "Our DFT code, r²SCAN single point with band energies, 3 runs (9 atoms, 144 k-points): from 10 s (bands at 4 k-points) to 38 s (bands at 95 k-points) on 4 vCPUs, summing to 61 s.", "Our DFT code, HSE06 single point (9 atoms, 98 k-points): 23 s on 16 vCPUs (Intel Xeon).", "Our DFT code, r²SCAN DFPT Γ-point phonons, permittivity and Born charges with their ground state (9 atoms, 144 k-points, 432-point k-mesh for the density and further k-points of its own for the field's response): 3.1 min on 4 vCPUs (Intel Xeon 6975P-C).", "pydefect, finite-size charge corrections, 22 runs: 1 to 4 s each on 4 vCPUs, summing to 54 s.", "Its runs, timed or not, include those on the perfect crystal, and the semilocal search for the defect's structures."]}}